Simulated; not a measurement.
{"formula": "Ba2(PO4)I", "space_group": "P2_1/c", "property": "dielectric response", "method": {"name": "r²SCAN perturbation theory, at 0 K", "program": "dft", "known_error": "In our tests against measurements, in r²SCAN, electronic permittivities of main-group and closed-shell compounds were typically 4% too high (65 crystals), and static ones under 20 were 4% off (85, mostly measured at room temperature)."}, "notes": ["The indices and the reflectance, at normal incidence, hold well below the gap and above the vibrations, and the polarisability is by Clausius and Mossotti's relation. A single permittivity is a mean over directions, and the single index and the reflectance follow from the mean electronic permittivity. The principal indices are listed lowest first, and the birefringence is their spread.", "Tensors have x along a and y in the plane of a and b, and a Born tensor is that of the atom at its site's listed position, with a row for each direction of the field. An element's sites are numbered in the structure's order.", "The listed frequencies are harmonic, at Γ and transverse, with each degenerate set given once. Stability away from Γ wasn't calculated.", "The values leave out spin–orbit coupling.", "The remaining notes are on the crystal's structure and ground state.", "The gap in r²SCAN is typically 20 to 30% too narrow, by our tests.", "With spin–orbit coupling a gap in r²SCAN is usually too narrow, so it needn't be nearer the real one than the gap without."], "caution": "The crystal's structure or ground state is in some doubt; see the notes after the results.", "values": {"static_permittivity": 7.87, "electronic_permittivity": 3.01, "ionic_permittivity": 4.86, "refractive_index": 1.74, "principal_refractive_indices": [1.717, 1.732, 1.759], "birefringence": 0.042, "reflectance_below_the_gap": 0.072, "electronic_polarisability_Å3_per_formula_unit": 17.4, "static_permittivity_tensor": [[6.97, 0, -0.06], [0, 8.77, 0], [-0.06, 0, 7.87]], "electronic_permittivity_tensor": [[2.96, 0, 0.02], [0, 3.09, 0], [0.02, 0, 2.99]], "born_charges_e": [{"site": "Ba1", "mean": 2.7, "tensor": [[2.47, 0.01, -0.09], [-0.04, 2.92, 0.03], [-0.13, 0.01, 2.7]]}, {"site": "Ba2", "mean": 2.64, "tensor": [[2.61, -0.03, 0.01], [0, 2.76, -0.07], [0.06, -0.03, 2.56]]}, {"site": "P", "mean": 3.24, "tensor": [[3.04, 0.18, -0.03], [0.11, 3.48, 0.14], [0.03, 0, 3.21]]}, {"site": "O1", "mean": -1.8, "tensor": [[-1.43, -0.23, 0.03], [-0.3, -2.46, 0.28], [0.03, 0.27, -1.5]]}, {"site": "O2", "mean": -1.88, "tensor": [[-1.47, -0.08, 0.05], [-0.05, -1.89, -0.17], [0.02, -0.13, -2.29]]}, {"site": "O3", "mean": -1.87, "tensor": [[-2.0, -0.49, 0.42], [-0.47, -1.78, 0.2], [0.39, 0.24, -1.83]]}, {"site": "O4", "mean": -1.85, "tensor": [[-2.07, 0.04, -0.31], [0.02, -1.77, 0.04], [-0.33, 0.02, -1.69]]}, {"site": "I", "mean": -1.18, "tensor": [[-1.14, -0.01, -0.09], [0.01, -1.25, -0.1], [-0.07, -0.1, -1.16]]}], "infrared_active_frequencies_cm-1": [40, 44, 49, 57, 69, 74, 78, 83, 85, 88, 94, 98, 108, 119, 130, 136, 144, 146, 159, 169, 186, 187, 198, 212, 226, 236, 254, 397, 427, 437, 461, 538, 542, 555, 561, 581, 596, 922, 922, 984, 987, 1006, 1018, 1051, 1096], "permittivity_that_each_adds": [0.48, 0.19, 0.31, 0.11, 0.11, 0.42, 0.01, 0.0, 0.04, 0.14, 0.0, 0.04, 0.02, 0.0, 0.02, 0.0, 0.25, 0.63, 0.65, 0.3, 0.05, 0.17, 0.16, 0.13, 0.2, 0.02, 0.04, 0.0, 0.0, 0.0, 0.0, 0.05, 0.0, 0.0, 0.04, 0.06, 0.0, 0.0, 0.0, 0.0, 0.08, 0.0, 0.07, 0.07, 0.0], "other_optical_frequencies_cm-1": [37, 49, 51, 53, 57, 62, 70, 74, 76, 81, 84, 85, 87, 93, 93, 106, 128, 137, 140, 146, 147, 175, 180, 186, 192, 196, 204, 213, 245, 247, 397, 399, 435, 458, 551, 554, 560, 570, 581, 601, 922, 923, 987, 990, 1006, 1036, 1046, 1059], "highest_polar_longitudinal_frequency_cm-1": 1096}, "structure": {"cell": {"a": 9.455, "b": 9.275, "c": 8.887, "beta": 111.42}, "sites": [["Ba", "4e", 0.1588, 0.1923, 0.0398], ["Ba", "4e", 0.2492, 0.6724, 0.9503], ["P", "4e", 0.0374, 0.5559, 0.2376], ["O", "4e", 0.0654, 0.1023, 0.7064], ["O", "4e", 0.0954, 0.5828, 0.4225], ["O", "4e", 0.1166, 0.6658, 0.1644], ["O", "4e", 0.1368, 0.0843, 0.3326], ["I", "4e", 0.4956, 0.0788, 0.7559]], "relaxed_in": "r²SCAN", "starting_structure": "a calculated one from the Materials Project"}, "ground_state": {"method": "r²SCAN", "program": "dft", "energy_above_hull_meV_per_atom": 0, "magnetic_order": "none"}, "notes_on_the_results": {"notes": ["Of the 4.86 that the ions add to the mean permittivity, 0.65 comes from the vibration at 159 cm⁻¹ (kinetic energy 63% O, 19% Ba and 18% P), 0.63 from that at 146 cm⁻¹ (71% O, 15% Ba and 13% P) and 0.48 from that at 40 cm⁻¹ (85% I and 11% Ba). The polar vibrations' mean frequency, weighted by what each adds and taken over inverse squares, is 78 cm⁻¹.", "The lowest optical vibration's kinetic energy is 92% I, and the highest one's 54% O and 46% P.", "The structure's symmetry forbids piezoelectricity.", "The remaining notes are on the crystal's structure and ground state.", "The ground state's band edges weren't searched for again with spin–orbit coupling, so its gap with that may be too wide."]}, "run_times": {"this_property": ["r²SCAN DFPT Γ-point phonons, permittivity and Born charges with their ground state (32 atoms, 16 k-points, further k-points of its own for the field's response): 4.2 min on 16 vCPUs (Intel Xeon)."]}}